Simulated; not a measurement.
{"series": "Ni on Al's site in different crystals, at a charge of −1, as a scatterer of heat", "what_changes": "the host, in order of its own conductivity", "about": "These values are gathered from the members' own records, and the series may have further members that aren't given here. A pair of members is compared in the methods that have both. The methods disagree on it if two put it in opposite orders, each by more than any stated margin, and it's otherwise too close to tell if one is within that margin. Signs are counted likewise. A percentage is null where the mean size is within the margin. Agreement between methods doesn't show that they're right.", "quantities": [{"quantity": "the thermal resistivity that 1e20 defects per cm³ add at 300 K, in m K/kW", "methods_and_checks": ["Each value is from VASP's force constants in that method, our T-matrix for one defect, and phono3py's Boltzmann equation, with our own sum over the three lowest branches. HSE06 and PBEsol take part of their force constants from r²SCAN, so the three aren't independent. Scattering by free carriers is left out, and for dopants that give them the measured added resistivity is typically four times r²SCAN's. For other impurities r²SCAN's is typically off by a factor of 1.6, either way. Both missed our pass mark of 1.5. Defects nearly always lower the conductivity, so the tally of signs says little here."], "members": [{"member": "Al2O3", "r²SCAN": 4.33, "HSE06": 4.14, "PBEsol": 4.65}, {"member": "AlN", "note": "It's rough in HSE06, for a reason that its own record gives.", "r²SCAN": 4.84, "HSE06": 5.57}], "agreement": {"all methods": {"on_each_member's_sign": {"agree": 2, "disagree": 0}, "on_each_pair's_order": {"agree": 1, "disagree": 0}}, "HSE06 against r²SCAN": {"on_each_member's_sign": {"agree": 2, "disagree": 0}, "on_each_pair's_order": {"agree": 1, "disagree": 0}, "mean_difference": 0.27, "mean_absolute_difference_as_percent_of_the_mean_size": 10.0, "mean_absolute_difference_in_changes_between_members_as_percent_of_their_mean_size": 180.4}}}, {"quantity": "the fall in the conductivity, as a mean over directions, at 300 K with 1e20 defects per cm³, in per cent", "methods_and_checks": ["Each value is from VASP's force constants in that method, our T-matrix for one defect, and phono3py's Boltzmann equation, with our own sum over the three lowest branches. HSE06 and PBEsol take part of their force constants from r²SCAN, so the three aren't independent. Scattering by free carriers is left out, and for dopants that give them the measured added resistivity is typically four times r²SCAN's. For other impurities r²SCAN's is typically off by a factor of 1.6, either way. Both missed our pass mark of 1.5. Defects nearly always lower the conductivity, so the tally of signs says little here."], "members": [{"member": "Al2O3", "r²SCAN": 14.4, "HSE06": 13.2, "PBEsol": 14.3}, {"member": "AlN", "note": "It's rough in HSE06, for a reason that its own record gives.", "r²SCAN": 62.1, "HSE06": 65.1}], "agreement": {"margin": 1.0, "all methods": {"on_each_member's_sign": {"agree": 2, "disagree": 0}, "on_each_pair's_order": {"agree": 1, "disagree": 0}}, "HSE06 against r²SCAN": {"on_each_member's_sign": {"agree": 2, "disagree": 0}, "on_each_pair's_order": {"agree": 1, "disagree": 0}, "mean_difference": 0.9, "mean_absolute_difference_as_percent_of_the_mean_size": 5.5, "mean_absolute_difference_in_changes_between_members_as_percent_of_their_mean_size": 8.8}}}, {"quantity": "the guest's mean stiffness against being moved alone, as a change in per cent from that of the atom that it replaces", "methods_and_checks": ["Each value is from VASP's force constants in that method, our T-matrix for one defect, and phono3py's Boltzmann equation, with our own sum over the three lowest branches. HSE06 and PBEsol take part of their force constants from r²SCAN, so the three aren't independent. Scattering by free carriers is left out, and for dopants that give them the measured added resistivity is typically four times r²SCAN's. For other impurities r²SCAN's is typically off by a factor of 1.6, either way. Both missed our pass mark of 1.5."], "members": [{"member": "Al2O3", "r²SCAN": -18.0, "HSE06": -15.0, "PBEsol": -19.0}, {"member": "AlN", "note": "It's rough in HSE06, for a reason that its own record gives.", "r²SCAN": -48.0, "HSE06": -44.0}], "agreement": {"margin": 2.0, "all methods": {"on_each_member's_sign": {"agree": 2, "disagree": 0}, "on_each_pair's_order": {"agree": 1, "disagree": 0}}, "HSE06 against r²SCAN": {"on_each_member's_sign": {"agree": 2, "disagree": 0}, "on_each_pair's_order": {"agree": 1, "disagree": 0}, "mean_difference": 3.5, "mean_absolute_difference_as_percent_of_the_mean_size": 10.6, "mean_absolute_difference_in_changes_between_members_as_percent_of_their_mean_size": 3.3}}}]}